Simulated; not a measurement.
{"formula": "SiC", "space_group": "R3m", "property": "shifts of the vibrations at Γ with pressure", "method": {"name": "harmonic modes at Γ, from force constants by perturbation theory in r²SCAN, in cells with 2% less and more volume, with the shape and atoms relaxed", "program": "The DFT code, with our own scripts for the modes and their slopes", "known_error": "In our tests on 14 insulators without moments, half of 62 measured slopes, all under 10 cm⁻¹ per GPa, were met within 0.4, and nine in ten within 1.1."}, "notes": ["A Grüneisen parameter is −d ln ν/d ln V, and a slope is that times the frequency over the bulk modulus, both at zero pressure and 0 K.", "In our tests, two codes' Grüneisen parameters differed by up to 0.15 for lines above 170 cm⁻¹, and mostly by up to 0.4 for those from 90 to 150, and none under 90 was compared. For a line near 90 cm⁻¹ that pressure softens fast, they were −5.9 and −4.4.", "Polar modes are taken at their transverse frequencies.", "The remaining notes are on the crystal's structure and ground state.", "The gap in r²SCAN is typically 20 to 30% too narrow, by our tests."], "structure": {"cell": {"a": 3.079, "c": 52.864}, "sites": [["Si", "3a", 0, 0, 0], ["Si", "3a", 0, 0, 0.0953], ["Si", "3a", 0, 0, 0.2381], ["Si", "3a", 0, 0, 0.381], ["Si", "3a", 0, 0, 0.5238], ["Si", "3a", 0, 0, 0.6191], ["Si", "3a", 0, 0, 0.8095], ["C", "3a", 0, 0, 0.0357], ["C", "3a", 0, 0, 0.131], ["C", "3a", 0, 0, 0.2739], ["C", "3a", 0, 0, 0.4168], ["C", "3a", 0, 0, 0.5595], ["C", "3a", 0, 0, 0.6548], ["C", "3a", 0, 0, 0.8453]], "relaxed_in": "r²SCAN", "starting_structure": "a calculated one from the Materials Project"}, "values": {"highest_mode_slope_cm-1_per_GPa": 4.5, "highest_mode_gruneisen_parameter": 1.07, "least_gruneisen_parameter_of_modes_from_50_cm-1": -0.03, "modes": [{"frequency_cm-1": 129, "symmetry": "E", "allowed_in": "Raman and infrared", "gruneisen_parameter": 0.2, "slope_cm-1_per_GPa": 0.1, "kinetic_energy_and_motion": "Si 71%, C 29%"}, {"frequency_cm-1": 132, "symmetry": "E", "allowed_in": "Raman and infrared", "gruneisen_parameter": 0.2, "slope_cm-1_per_GPa": 0.1, "kinetic_energy_and_motion": "Si 71%, C 29%"}, {"frequency_cm-1": 221, "symmetry": "E", "allowed_in": "Raman and infrared", "gruneisen_parameter": 0.06, "slope_cm-1_per_GPa": 0.1, "kinetic_energy_and_motion": "Si 73%, C 27%"}, {"frequency_cm-1": 223, "symmetry": "E", "allowed_in": "Raman and infrared", "gruneisen_parameter": 0.1, "slope_cm-1_per_GPa": 0.1, "kinetic_energy_and_motion": "Si 73%, C 27%"}, {"frequency_cm-1": 246, "symmetry": "A1", "allowed_in": "Raman and infrared", "gruneisen_parameter": 1.1, "slope_cm-1_per_GPa": 1.2, "kinetic_energy_and_motion": "Si 72%, C 28%"}, {"frequency_cm-1": 247, "symmetry": "A1", "allowed_in": "Raman and infrared", "gruneisen_parameter": 1.1, "slope_cm-1_per_GPa": 1.2, "kinetic_energy_and_motion": "Si 71%, C 29%"}, {"frequency_cm-1": 266, "symmetry": "E", "allowed_in": "Raman and infrared", "gruneisen_parameter": -0.03, "slope_cm-1_per_GPa": 0.0, "kinetic_energy_and_motion": "Si 75%, C 25%"}, {"frequency_cm-1": 267, "symmetry": "E", "allowed_in": "Raman and infrared", "gruneisen_parameter": -0.02, "slope_cm-1_per_GPa": 0.0, "kinetic_energy_and_motion": "Si 75%, C 25%"}, {"frequency_cm-1": 455, "symmetry": "A1", "allowed_in": "Raman and infrared", "gruneisen_parameter": 1.05, "slope_cm-1_per_GPa": 2.1, "kinetic_energy_and_motion": "Si 78%, C 22%"}, {"frequency_cm-1": 458, "symmetry": "A1", "allowed_in": "Raman and infrared", "gruneisen_parameter": 1.06, "slope_cm-1_per_GPa": 2.1, "kinetic_energy_and_motion": "Si 78%, C 22%"}, {"frequency_cm-1": 594, "symmetry": "A1", "allowed_in": "Raman and infrared", "gruneisen_parameter": 0.99, "slope_cm-1_per_GPa": 2.6, "kinetic_energy_and_motion": "Si 94%"}, {"frequency_cm-1": 596, "symmetry": "A1", "allowed_in": "Raman and infrared", "gruneisen_parameter": 0.99, "slope_cm-1_per_GPa": 2.6, "kinetic_energy_and_motion": "Si 94%"}, {"frequency_cm-1": 769, "symmetry": "E", "allowed_in": "Raman and infrared", "gruneisen_parameter": 1.3, "slope_cm-1_per_GPa": 4.4, "kinetic_energy_and_motion": "C 74%, Si 26%; stretches Si–C"}, {"frequency_cm-1": 770, "symmetry": "E", "allowed_in": "Raman and infrared", "gruneisen_parameter": 1.3, "slope_cm-1_per_GPa": 4.4, "kinetic_energy_and_motion": "C 74%, Si 26%; stretches Si–C"}, {"frequency_cm-1": 780, "symmetry": "E", "allowed_in": "Raman and infrared", "gruneisen_parameter": 1.24, "slope_cm-1_per_GPa": 4.3, "kinetic_energy_and_motion": "C 74%, Si 26%; stretches Si–C"}, {"frequency_cm-1": 782, "symmetry": "E", "allowed_in": "Raman and infrared", "gruneisen_parameter": 1.24, "slope_cm-1_per_GPa": 4.2, "kinetic_energy_and_motion": "C 74%, Si 26%; stretches Si–C"}, {"frequency_cm-1": 791, "symmetry": "A1", "allowed_in": "Raman and infrared", "gruneisen_parameter": 1.13, "slope_cm-1_per_GPa": 3.9, "kinetic_energy_and_motion": "C 70%, Si 30%; stretches Si–C"}, {"frequency_cm-1": 793, "symmetry": "E", "allowed_in": "Raman and infrared", "gruneisen_parameter": 1.17, "slope_cm-1_per_GPa": 4.1, "kinetic_energy_and_motion": "C 71%, Si 29%; stretches Si–C"}, {"frequency_cm-1": 794, "symmetry": "E", "allowed_in": "Raman and infrared", "gruneisen_parameter": 1.16, "slope_cm-1_per_GPa": 4.0, "kinetic_energy_and_motion": "C 71%, Si 29%; stretches Si–C"}, {"frequency_cm-1": 800, "symmetry": "E", "allowed_in": "Raman and infrared", "gruneisen_parameter": 1.13, "slope_cm-1_per_GPa": 4.0, "kinetic_energy_and_motion": "C 70%, Si 30%; stretches Si–C"}, {"frequency_cm-1": 856, "symmetry": "A1", "allowed_in": "Raman and infrared", "gruneisen_parameter": 1.12, "slope_cm-1_per_GPa": 4.2, "kinetic_energy_and_motion": "C 94%; stretches Si–C"}, {"frequency_cm-1": 857, "symmetry": "A1", "allowed_in": "Raman and infrared", "gruneisen_parameter": 1.12, "slope_cm-1_per_GPa": 4.2, "kinetic_energy_and_motion": "C 94%; stretches Si–C"}, {"frequency_cm-1": 912, "symmetry": "A1", "allowed_in": "Raman and infrared", "gruneisen_parameter": 1.08, "slope_cm-1_per_GPa": 4.3, "kinetic_energy_and_motion": "C 78%, Si 22%; stretches Si–C"}, {"frequency_cm-1": 915, "symmetry": "A1", "allowed_in": "Raman and infrared", "gruneisen_parameter": 1.08, "slope_cm-1_per_GPa": 4.3, "kinetic_energy_and_motion": "C 78%, Si 22%; stretches Si–C"}, {"frequency_cm-1": 955, "symmetry": "A1", "allowed_in": "Raman and infrared", "gruneisen_parameter": 1.08, "slope_cm-1_per_GPa": 4.5, "kinetic_energy_and_motion": "C 72%, Si 28%; stretches Si–C"}, {"frequency_cm-1": 961, "symmetry": "A1", "allowed_in": "Raman and infrared", "gruneisen_parameter": 1.07, "slope_cm-1_per_GPa": 4.5, "kinetic_energy_and_motion": "C 72%, Si 28%; stretches Si–C"}], "bulk_modulus_GPa": 228, "percent_change_of_axes_for_1_percent_of_volume": {"a": 0.33, "c": 0.33}}, "measured": ["Measured on SiC (cubic, F-43m): bulk modulus 210 GPa (polycrystal, 293 K).", "Measured on SiC (cubic, F-43m): bulk modulus 225 GPa.", "Measured on SiC (phase not stated): bulk modulus 221 GPa."], "ground_state": {"method": "r²SCAN", "program": "dft", "energy_above_hull_meV_per_atom": 0, "magnetic_order": "none"}, "notes_on_the_results": {"notes": ["A separate calculation of its harmonic spectrum, by frozen waves, found no imaginary mode at its own wavevectors."]}, "run_times": {"this_property": ["r²SCAN relaxation in a fixed cell, 5 runs (14 atoms, 361 k-points): from 6 s (1 step) to 11 s (2 steps) on 16 vCPUs (AMD EPYC), summing to 42 s.", "r²SCAN DFPT Γ-point phonons with their ground state, 3 runs (14 atoms, 64 k-points): 12 to 14 s each on 16 vCPUs (AMD EPYC), summing to 40 s.", "Together these used 22 vCPU-minutes."]}}